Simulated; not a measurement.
{"formula": "LaCo2Al9", "space_group": "I4_1/amd", "property": "Bader charges", "method": {"name": "r²SCAN, with Bader's analysis of the density", "program": "our DFT code", "known_error": "In our tests on over 100 crystals, our DFT code's and VASP's mean charges of an element differed by 0.01 e in the median, and by about 0.3 e at most, in perchlorates, where our DFT code's match a calculation with all the electrons."}, "notes": ["Sites are numbered by element in the order of the structure's list, and are given only where an element's atoms differ by 0.05 e or more.", "A Bader charge is not an oxidation state: in a salt it's usually smaller, and in an alloy it also counts how the atoms share the space.", "Our own script averages the atoms' charges, and gives any maximum of the density on a bond between two like atoms of a non-metal or metalloid to those atoms.", "Electrons between the atoms, as in an electride, count as an atom's unless the density has a maximum there.", "The remaining notes are on the crystal's structure and ground state.", "r²SCAN puts the magnetic metals Cr, Fe and Co too low in energy beside many of their compounds, so one that has been made can seem unstable, most of all where that element is among its competing phases."], "structure": {"origin_choice": 2, "cell": {"a": 10.519, "c": 6.892}, "sites": [["La", "4a", 0, 0.75, 0.125], ["Co", "8d", 0, 0, 0.5], ["Al", "4b", 0, 0.25, 0.375], ["Al", "32i", 0.1231, 0.0511, 0.1943]], "relaxed_in": "r²SCAN", "starting_structure": "a calculated one from the Alexandria database"}, "values": {"mean_charges_e": {"La": 1.31, "Co": -3.53, "Al": 0.64}, "charges_of_unlike_sites_e": {"Al1": 0.92, "Al2": 0.6}, "mean_basin_volumes_Å3": {"La": 22.3, "Co": 26.3, "Al": 12.9}}, "ground_state": {"method": "r²SCAN", "program": "our DFT code", "energy_above_hull_meV_per_atom": 31, "magnetic_order": "none"}, "notes_on_the_results": {"notes": ["The remaining notes are on the crystal's structure and ground state.", "The crystal lies 31 meV per atom above another structure of this formula, one from Alexandria in space group P6/mmm."]}, "run_times": {"this_property": ["Our DFT code, r²SCAN single point with Bader charges (24 atoms, 256 k-points): 68 s on 16 vCPUs (Intel Xeon)."]}}